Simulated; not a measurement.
{"formula": "InAlRuO6", "space_group": "P-31c", "property": "lattice thermal conductivity", "of": {"temperature_K": 600}, "method": {"name": "the phonons' Boltzmann equation with three-phonon, four-phonon and isotope scattering but none by electrons or spins, and wave-like tunnelling between branches, on forces from r²SCAN", "program": "The DFT code, phono3py 4.13 and FourPhonon 1.3, with our own scripts for the force constants", "known_error": "In our test on six metals, against the lattice's part in published calculations that have the electrons' scattering, three came within 15% and three were about 2 to 4 times too high, and four carbides and nitrides that we checked for their high values were 4 to 9 times too high."}, "notes": ["The crystal is taken as perfectly ordered, and any mixing of its elements on one kind of site, as in a solid solution, would usually lower the conductivity, and greatly if their masses differ widely.", "The conductivity is a mean over directions, for the perfect lattice as it is at 0 K, whether or not that survives to this temperature.", "The force constants were fitted to the forces in 78 randomly displaced supercells, without the long-range forces of Born charges, which need a gap.", "The forces are those of the ferromagnetic state that was calculated, at 0 K. Heat that the spins carry is left out, and so is their scattering of phonons. That scattering would lower the lattice's part, above all where the spins are disordered.", "In r²SCAN the crystal has no gap, or one of under 0.1 eV. Heat that electrons carry, which is most of a good metal's, is left out, and so is their scattering of phonons. In our test, InAs, InSb and black phosphorus, whose calculated gaps are under 0.1 eV, came within 13% of their measured conductivities. Cu, TiC and θ-TaN came within 15% of the lattice's part in published calculations that have that scattering, but W was 4 times as high. Al was about 2 to 3.5 times as high as published even without it. TiN, HfN, TaC and NbC, which were checked for their high values, were 4 to 9 times as high as published lattice parts.", "The strongest bonds set the cubic forces' share, which says little of a loosely held atom.", "The carriers' medians are weighted by the heat that each mode carries, and that of the free path needn't be the product of the other two. These medians follow whichever modes still carry the heat, so more scattering can raise them.", "Branches are counted from the lowest at each wavevector.", "The phonons' mesh has 405 wavevectors, and a listed mode's share of the heat is that of all its equivalent wavevectors together. The modes nearest Γ also stand for the longer waves that the mesh misses, so their shares, and those of the lowest frequencies, depend on the mesh.", "Tunnelling between branches is in the conductivity, and is left out of the shares of the heat and of the medians.", "The heat capacity and the diffusivity too are the vibrations' alone.", "The supercells' electrons are smeared by 0.2 eV, which weakens any anomaly that comes from the Fermi surface.", "Wavevectors q are in the reciprocal axes of the conventional cell.", "The remaining notes are on the crystal's structure and ground state.", "Without a U, r²SCAN can turn an insulating oxide or halide with moments into a metal.", "r²SCAN can give a metal moments that are too large, or that the real one lacks, and can choose the wrong order."], "caution": "The crystal's structure or ground state is in some doubt; see the notes after the results.", "values": {"conductivity_W_per_m_K": 4.5, "conductivity_by_axis_W_per_m_K": {"a": 4.7, "b": 4.7, "c": 4.0}, "isotopically_pure_conductivity_W_per_m_K": 4.5, "conductivity_in_100_nm_grains_W_per_m_K": 3.5, "conductivity_by_axis_within_one_100_nm_grain_W_per_m_K": {"a": 3.7, "b": 3.7, "c": 3.1}, "frequency_below_which_heat_is_carried_in_100_nm_grains_cm-1": {"50%": 88, "90%": 243}, "percent_of_heat_by_the_lowest_three_branches_in_100_nm_grains": 61, "lattice_thermal_diffusivity_mm2_per_s": 1.3, "isochoric_heat_capacity_MJ_per_m3_K": 3.51, "heat_carriers": {"median_free_path_nm": 19, "median_speed_km_per_s": 3.3, "median_lifetime_ps": 5.4, "percent_of_heat_capacity_that_carries_half_the_heat": 0.7}, "frequency_below_which_heat_is_carried_cm-1": {"50%": 78, "90%": 204}, "percent_of_heat_by_frequency_cm-1": {"0 to 50": 23, "50 to 100": 41, "100 to 150": 21, "150 to 200": 5, "200 to 250": 3, "250 to 300": 2, "300 to 350": 1, "over 350": 5}, "percent_of_heat_by_branch": {"1": 22, "2": 20, "3": 27, "4": 5, "5": 7, "6": 3, "7 to 54": 16}, "modes_that_carry_the_most_heat": [{"branch": 3, "at": "q = (1/9, 0, 0)", "equivalent_wavevectors": 6, "frequency_cm-1": 64, "speed_km_per_s": 7.1, "lifetime_ps": 12, "percent_of_heat": 8.9}, {"branch": 1, "at": "q = (1/9, 0, 1/5)", "equivalent_wavevectors": 12, "frequency_cm-1": 40, "speed_km_per_s": 3.3, "lifetime_ps": 27, "percent_of_heat": 7.2}, {"branch": 3, "at": "q = (1/9, 0, 1/5)", "equivalent_wavevectors": 12, "frequency_cm-1": 78, "speed_km_per_s": 6.7, "lifetime_ps": 5.8, "percent_of_heat": 6.3}, {"branch": 3, "at": "q = (0, 0, 1/5)", "equivalent_wavevectors": 2, "frequency_cm-1": 45, "speed_km_per_s": 5.9, "lifetime_ps": 28, "percent_of_heat": 4.4}, {"branch": 2, "at": "q = (1/9, 0, 1/5)", "equivalent_wavevectors": 12, "frequency_cm-1": 44, "speed_km_per_s": 3.8, "lifetime_ps": 12, "percent_of_heat": 4.2}, {"branch": 1, "at": "q = (1/9, 0, 0)", "equivalent_wavevectors": 6, "frequency_cm-1": 32, "speed_km_per_s": 3.7, "lifetime_ps": 14, "percent_of_heat": 2.8}, {"branch": 2, "at": "q = (1/9, 0, 0)", "equivalent_wavevectors": 6, "frequency_cm-1": 36, "speed_km_per_s": 4.1, "lifetime_ps": 11, "percent_of_heat": 2.8}, {"branch": 5, "at": "q = (1/9, 0, 2/5)", "equivalent_wavevectors": 12, "frequency_cm-1": 106, "speed_km_per_s": 5.7, "lifetime_ps": 3.3, "percent_of_heat": 2.1}], "heat_capacity_weighted_anharmonic_linewidth_percent_of_frequency": 3.2, "cubic_forces_at_classical_thermal_displacements_percent_of_harmonic": 21, "four_phonon_percent_of_heat_carrying_phonons_scattering": 8, "tunnelling_percent_of_conductivity": 12}, "structure": {"cell": {"a": 4.969, "c": 9.088}, "sites": [["In", "2b", 0, 0, 0], ["Al", "2c", "1/3", "2/3", 0.25], ["Ru", "2d", "2/3", "1/3", 0.25], ["O", "12i", 0.0039, 0.3612, 0.137]], "relaxed_in": "r²SCAN", "starting_structure": "a calculated one from the Alexandria database"}, "ground_state": {"method": "r²SCAN", "program": "dft", "energy_above_hull_meV_per_atom": 50, "magnetic_order": "ferromagnetic"}, "notes_on_the_results": {"notes": ["The conductivity would be 7% higher without four-phonon scattering, and unchanged in the relaxation-time approximation.", "Our own correction for the longest sound waves, which phono3py's mesh samples poorly, gives 14% of the conductivity.", "The grains' walls are taken to scatter every phonon. The conductivity in grains includes 0.53 W/(m K) of tunnelling, which was calculated again with the walls' scattering added to the modes' widths. The values by axis within one grain include tunnelling.", "Tunnelling isn't calculated again for the mean values without four-phonon scattering and with one isotope of each element, but is held at 0.53 W/(m K).", "By the fitted force constants, the lowest optical mode at Γ is 119 cm⁻¹, moving the atoms mostly perpendicular to c, with 47% of its kinetic energy on Ru, 40% on O and 13% on Al; and the lowest mode of the waves that double the cell, at A, is 67 cm⁻¹, moving the atoms mostly perpendicular to c, with 33% of its kinetic energy on In, 30% on Ru and 28% on O. A mode can be low because its atoms are heavy, so these shares needn't show which atom is held most loosely.", "A separate calculation of its harmonic spectrum, by frozen waves, found no imaginary mode at its own wavevectors.", "The remaining notes are on the crystal's structure and ground state.", "The Ru ions lie on a symmetry axis and, by a rough count from the net moment, may have their d level partly filled. Uniform strains that split it led to no clearly lower state, but no run started from a Jahn–Teller distortion that alternates from ion to ion. So r²SCAN could have missed a gap that needs such a distortion, or an order of the orbitals or charges.", "The ground state leaves out spin–orbit coupling, which is strong on Ru, and can change or remove the moments, and with them the order and any gap."]}, "run_times": {"this_property": ["Drawing of randomly displaced supercells: 2 s on 4 vCPUs (AMD EPYC).", "r²SCAN single point, 82 runs (spin-polarised): from 23 s (54 atoms, 30 k-points) to 4.8 min (90 atoms, 48 k-points) on 16 vCPUs, summing to 2.0 h.", "phono3py and FourPhonon, phonon Boltzmann transport with three-phonon scattering and randomly sampled four-phonon processes, after a fit of force constants to given forces (18 atoms, 405 three-phonon q-points): 3.0 min on 16 vCPUs (AMD EPYC).", "Together these used 33 vCPU-hours."]}}